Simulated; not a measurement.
{"formula": "C16H8Cl2N6NiO4", "space_group": "P-1", "property": "electric field gradients and quadrupole couplings", "method": {"name": "r²SCAN+rVV10", "program": "our DFT code", "known_error": "In our tests on 74 crystals, none a known magnet or with a U, 83 quadrupole couplings lay typically 10% from the measured ones, but small ones can be far off, and in four salts with nearly degenerate d orbitals Fe's Mössbauer splittings were mostly 1.6 to 3 times too large."}, "notes": ["The gradients are for atoms at rest. Vzz is the tensor's principal value of largest size. A coupling is the size of eQVzz/h, for the isotope's tabulated quadrupole moment Q (Stone, IAEA, INDC(NDS)-0833, 2021). A site's number counts its element's sites in the structure's order.", "The gradient at Ni is less sure than the known error says. In our repeats of gradients over 0.3 × 10²¹ V/m² that passed our other checks, our DFT code's and VASP's sizes differed by over a quarter at 17 of 48 sites of Ni and 12 of 44 of Ir, against 4% of all others.", "The gradients are those of the magnetic state, whose order, uneven filling of the orbitals or slight distortion can give a site a gradient or an asymmetry that the structure's symmetry forbids. Where it makes a site's atoms differ, the largest is given. An NQR line leaves out the hyperfine field of that order, which would split it.", "Our tests had no ²H, and no ¹⁴N in a molecule. Where water or a CH₃, NH₃ or NH₄ group turns, a measured coupling is an average, and can be far smaller.", "The remaining notes are on the crystal's structure and ground state.", "Without a U, the gap in r²SCAN+rVV10 of a compound with moments on an open d shell can be several times too narrow.", "r²SCAN+rVV10 can choose the wrong magnetic order, or give one to a crystal that really has none."], "caution": "Some of these results are doubtful; see the notes after them.", "structure": {"cell": {"a": 3.531, "b": 6.153, "c": 17.35, "alpha": 90.42, "beta": 98.35, "gamma": 91.9}, "sites": [["Ni", "1a", 0, 0, 0], ["C", "2i", -0.016, 0.0361, 0.8266], ["C", "2i", 0.0622, 0.9474, 0.5765], ["C", "2i", 0.0952, 0.9365, 0.6625], ["C", "2i", 0.093, 0.8543, 0.4471], ["C", "2i", 0.0944, 0.8213, 0.236], ["C", "2i", 0.1607, 0.7937, 0.5246], ["C", "2i", 0.1775, 0.7363, 0.3771], ["C", "2i", 0.212, 0.6306, 0.2045], ["O", "2i", 0.2288, 0.7955, 0.705], ["O", "2i", 0.331, 0.5642, 0.3737], ["N", "2i", 0.0586, 0.8688, 0.3134], ["N", "2i", 0.0784, 0.8669, 0.1082], ["N", "2i", 0.1968, 0.6673, 0.1278], ["H", "2i", 0.0871, 0.874, 0.8277], ["H", "2i", 0.2857, 0.6414, 0.5441], ["H", "2i", 0.2742, 0.5659, 0.0865], ["H", "2i", 0.3054, 0.4796, 0.2307], ["Cl", "2i", 0.5423, 0.2475, 0.0401]], "relaxed_in": "r²SCAN+rVV10", "starting_structure": "a measured one from the Crystallography Open Database"}, "values": {"sites": {"Ni": {"Vzz_1e21_V_per_m2": -7.22, "asymmetry": 0.19, "isotope": "61Ni", "quadrupole_coupling_size_MHz": 28.3, "highest_NQR_line_MHz": 14.2}, "C1": {"Vzz_1e21_V_per_m2": -2.18, "asymmetry": 0.55}, "C2": {"Vzz_1e21_V_per_m2": 2.67, "asymmetry": 0.4}, "C3": {"Vzz_1e21_V_per_m2": 2.94, "asymmetry": 0.96}, "C4": {"Vzz_1e21_V_per_m2": 2.65, "asymmetry": 0.42}, "C5": {"Vzz_1e21_V_per_m2": 2.36, "asymmetry": 0.58}, "C6": {"Vzz_1e21_V_per_m2": 3.49, "asymmetry": 0.28}, "C7": {"Vzz_1e21_V_per_m2": 3.02, "asymmetry": 0.85}, "C8": {"Vzz_1e21_V_per_m2": -2.19, "asymmetry": 0.06}, "O1": {"Vzz_1e21_V_per_m2": -16.7, "asymmetry": 0.18, "isotope": "17O", "quadrupole_coupling_size_MHz": 10.3, "highest_NQR_line_MHz": 3.08}, "O2": {"Vzz_1e21_V_per_m2": -16.0, "asymmetry": 0.11, "isotope": "17O", "quadrupole_coupling_size_MHz": 9.88, "highest_NQR_line_MHz": 2.96}, "N1": {"Vzz_1e21_V_per_m2": -6.25, "asymmetry": 0.25, "isotope": "14N", "quadrupole_coupling_size_MHz": 3.09, "highest_NQR_line_MHz": 2.51}, "N2": {"Vzz_1e21_V_per_m2": 7.36, "asymmetry": 0.69, "isotope": "14N", "quadrupole_coupling_size_MHz": 3.64, "highest_NQR_line_MHz": 3.36}, "N3": {"Vzz_1e21_V_per_m2": -5.95, "asymmetry": 0.95, "isotope": "14N", "quadrupole_coupling_size_MHz": 2.94, "highest_NQR_line_MHz": 2.91}, "H1": {"Vzz_1e21_V_per_m2": 2.96, "asymmetry": 0.06, "isotope": "2H", "quadrupole_coupling_size_MHz": 0.205, "highest_NQR_line_MHz": 0.156}, "H2": {"Vzz_1e21_V_per_m2": 2.72, "asymmetry": 0.03, "isotope": "2H", "quadrupole_coupling_size_MHz": 0.188, "highest_NQR_line_MHz": 0.142}, "H3": {"Vzz_1e21_V_per_m2": 3.19, "asymmetry": 0.16, "isotope": "2H", "quadrupole_coupling_size_MHz": 0.22, "highest_NQR_line_MHz": 0.174}, "H4": {"Vzz_1e21_V_per_m2": 2.88, "asymmetry": 0.08, "isotope": "2H", "quadrupole_coupling_size_MHz": 0.199, "highest_NQR_line_MHz": 0.153}, "Cl": {"Vzz_1e21_V_per_m2": -9.73, "asymmetry": 0.31, "Vzz_axis": "at 85° to the line to its nearest atom, an H", "isotope": "35Cl", "quadrupole_coupling_size_MHz": 19.2, "highest_NQR_line_MHz": 9.76}}}, "ground_state": {"method": "r²SCAN+rVV10", "program": "our DFT code", "energy_above_hull_meV_per_atom": 230, "magnetic_order": "ferromagnetic", "kind_of_order_is_decided_in_this_method": false}, "notes_on_the_results": {"notes": ["By Löwdin's projections, Cl's p orbital along the axis of Vzz holds 1.96 electrons, and the two across it 1.83 each on average. These counts move charge from anions to cations, so they compare only between sites with like neighbours, and to about 0.03 electron. In our tests an imbalance of under 0.2 electron followed the gradient poorly.", "Where the asymmetry is near 1, Vzz's sign and axis say little.", "The remaining notes are on the crystal's structure and ground state.", "The crystal's relaxation moved far from the starting structure.", "Its volume ends 6% smaller than in the measured structure from which it began. The calculation leaves out thermal and zero-point expansion.", "The magnetic order is undecided, since the lowest states are too close to rank with confidence."]}, "run_times": {"this_property": ["Our DFT code, r²SCAN+rVV10 single point with electric field gradients (37 atoms, 120 k-points, spin-polarised): 49 s on 16 vCPUs (AMD EPYC).", "Our DFT code, r²SCAN+rVV10 single point (37 atoms, 120 k-points, spin-polarised): 1.9 min on 16 vCPUs (Intel Xeon).", "Together these used 43 vCPU-minutes."]}}